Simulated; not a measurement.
{"formula": "Sr4V2O4(Se2O5)(SeO3)4", "space_group": "Fdd2", "property": "relaxed structure and ground state", "method": {"name": "PBE0", "program": "dft", "in_general": "The crystal is relaxed with density functional theory in a plane-wave PAW code, using PBE0, a hybrid functional with a quarter of exact exchange, with spin. DFT starts from a learned potential's guess (PET-MAD or PET-OMat) where that lies near the starting structure, and from the starting structure too where the guess goes far. A few collinear magnetic orders are tried wherever a moment survives, and the relaxation keeps the starting symmetry unless such an order lowers it. All this is at 0 K, for perfectly ordered crystals, without zero-point energy, spin–orbit coupling, a Hubbard U or long-range dispersion forces. Here r²SCAN relaxes each crystal first and searches its magnetic orders. PBE0 then relaxes it again on a coarser k-mesh, and its energy is corrected to the usual mesh by the change that r²SCAN shows between the two. In HSE06, where we tested it, that leaves an error of about 2 meV per atom in an insulator, and up to 20 in a metal. Where both functionals give a crystal no moments and a gap of over 0.15 eV, and r²SCAN shows that the coarser mesh displaces its structure, that is corrected in the same way."}, "values": {"volume_Å3_per_atom": 15.53, "density_g_per_cm3": 4.09, "band_gap_eV": 5.01, "least_direct_gap_eV": 5.01, "magnetic_order": "none"}, "structure": {"cell": {"a": 12.126, "b": 25.853, "c": 13.074}, "sites": [["Sr", "16b", 0.1041, 0.2124, 0], ["Sr", "16b", 0.1213, 0.3731, 0.9729], ["V", "16b", 0.1059, 0.1306, 0.2552], ["Se", "16b", 0.0985, 0.0635, 0.954], ["Se", "16b", 0.1067, 0.4472, 0.7213], ["Se", "16b", 0.1265, 0.0177, 0.5102], ["O", "8a", 0, 0, 0.4463], ["O", "16b", 0.0144, 0.4218, 0.5269], ["O", "16b", 0.0378, 0.4039, 0.7969], ["O", "16b", 0.0382, 0.2128, 0.5468], ["O", "16b", 0.0452, 0.053, 0.8364], ["O", "16b", 0.0584, 0.1638, 0.1606], ["O", "16b", 0.0814, 0.0443, 0.6182], ["O", "16b", 0.0728, 0.1539, 0.3954], ["O", "16b", 0.0823, 0.2101, 0.8008], ["O", "16b", 0.0853, 0.3287, 0.4632], ["O", "16b", 0.088, 0.3708, 0.1838]], "relaxed_in": "PBE0", "starting_structure": "a measured one from the Crystallography Open Database", "before_relaxation": {"space_group": "Fdd2", "cell": {"a": 12.158, "b": 25.161, "c": 12.859}, "sites": [["Sr", "16b", 0.1094, 0.2143, 0], ["Sr", "16b", 0.1212, 0.3794, 0.9769], ["V", "16b", 0.1055, 0.1305, 0.2555], ["Se", "16b", 0.098, 0.061, 0.9578], ["Se", "16b", 0.1099, 0.4502, 0.7235], ["Se", "16b", 0.1206, 0.0255, 0.5062], ["O", "8a", 0, 0, 0.4412], ["O", "16b", 0.0166, 0.4251, 0.53], ["O", "16b", 0.0352, 0.4066, 0.7971], ["O", "16b", 0.0388, 0.2139, 0.5562], ["O", "16b", 0.0476, 0.0522, 0.8357], ["O", "16b", 0.0553, 0.1654, 0.1604], ["O", "16b", 0.0653, 0.0527, 0.6126], ["O", "16b", 0.0691, 0.1548, 0.3994], ["O", "16b", 0.0763, 0.2198, 0.8026], ["O", "16b", 0.0809, 0.3288, 0.4579], ["O", "16b", 0.0894, 0.3703, 0.1901]]}}, "measured": ["Measured at an unlisted temperature: a = 12.158 Å, b = 25.161 Å and c = 12.859 Å (Yeon et al., Inorganic Chemistry, 2011; COD 4327890). The relaxed volume is 4.2% larger. In the measured cell, the relaxed fractional coordinates put every atom within 0.30 Å of its measured place."], "notes_on_the_results": {"notes": ["Relaxed Sr₄V₂O₄(Se₂O₅)(SeO₃)₄: space group Fdd2, 66 atoms in the primitive cell, 15.53 Å³ per atom, 4.09 g/cm³", "Neighbours: Sr1 and Sr2 have 8 O at 2.51 to 3.10 Å [more O from 3.25 Å]. V has 5 O (2 at 1.61 to 1.62 and 3 at 1.92 to 2.03 Å, the nearest two 110° apart). Se1, Se2 and Se3 have 3 O at 1.66 to 1.81 Å [SeO₃ trigonal pyramid]. O1 has 2 Se at 1.81 Å (125° apart). O2 has 1 Se at 1.71 Å and 1 V at 1.92 Å (Se–O–V 134°). O3 and O8 have 1 Se at 1.71 to 1.72 Å, 1 V at 1.97 to 2.03 Å (Se–O–V 123 to 129°) and 1 Sr at 2.64 to 2.66 Å. O4 and O7 have 1 Se at 1.66 Å and 2 Sr (1 at 2.52 to 2.66 and 1 at 2.84 to 3.10 Å). O5 and O11 have 1 Se at 1.69 Å and 3 Sr at 2.55 to 2.87 Å. O6 and O10 have 1 V at 1.61 to 1.62 Å and 1 Sr at 2.51 to 2.58 Å. O9 has 1 Se at 1.66 Å and 2 Sr at 2.53 and 2.62 Å. The shortest Sr–Se distance is 3.41 Å and Sr–V 3.85 Å.", "DFT ends in this structure both from the starting structure and from a learned potential's guess. Those two relaxations were in r²SCAN, from whose result PBE0 went on.", "Formation energy: −1.821 eV per atom, from fcc Sr (space group Fm-3m), bcc V (space group Im-3m), trigonal Se (space group P3_121) and O₂ molecules.", "Magnetism: no moments.", "r²SCAN had relaxed the crystal to 15.04 Å³ per atom.", "Band gap (PBE0): 5.01 eV, direct, at Γ. On this structure r²SCAN's gap is 3.07 eV, and direct."]}, "run_times": {"this_calculation": ["The learned potential PET-OMat, first guess at the structure, which DFT may not use (66 atoms): 19 s on 4 vCPUs (AMD EPYC).", "r²SCAN single point, 4 runs (66 atoms): from 36 s (45 k-points) to 54 s (9 k-points, spin-polarised) on 16 vCPUs, summing to 3.1 min.", "r²SCAN single point (66 atoms, 9 k-points): 38 s on 4 vCPUs (AMD EPYC).", "r²SCAN relaxation, 2 runs (66 atoms, 9 k-points, 8 steps): 51 to 55 s each on 16 vCPUs (Intel Xeon).", "PBE0 relaxation (66 atoms, 9 k-points, 10 steps): 4.9 min on 32 vCPUs (Intel Xeon).", "r²SCAN single point with band energies, 2 runs (66 atoms, 9 k-points): 24 s (bands at 4 k-points) and 2.0 min (bands at 41 k-points) on 16 vCPUs.", "PBE0 single point (66 atoms, 9 k-points): 1.8 min on 32 vCPUs (Intel Xeon).", "Together these used 5.6 vCPU-hours."]}}